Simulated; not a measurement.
{"formula": "CdSe", "space_group": "Fm-3m", "property": "surface energy and work function", "of": {"face": "(1 1 1)", "termination": "half a plane of Se, with Cd at 1.64 Å beneath it as cut"}, "method": {"name": "r²SCAN on a slab", "program": "dft", "known_error": "In our r²SCAN tests, work functions were 0.2 eV too low on average and up to 0.7 (37 faces of 16 crystals), and five elements' mean surface energies within 21% of measurement; compounds' are untested."}, "notes": ["The surface stress is rough: in our test on one face of a metal, it went from 0.8 to 1.9 N/m with the mesh and the thickness.", "The cut leaves half of one plane on each side, and a face that ends in a whole plane can have very different values.", "The cut breaks 21.4 Cd–Se (2.84 Å) bonds per nm², for the two new faces together.", "The slab is bare and stoichiometric. A learned potential (PET-OMat) chose its cut and starting positions, from which r²SCAN relaxed it, with its middle held. A reconstruction may have been missed, and no other thickness was tried.", "The remaining notes are on the crystal's structure and ground state.", "A real form can lie above another if it is made at high pressure or temperature. DFT can also misrank two forms, as r²SCAN puts rutile above anatase, and hcp Co above bcc."], "caution": "Some of these results are doubtful; see the notes after them.", "values": {"surface_energy_J_per_m2": 0.51, "work_function_eV": 5.69, "tensile_surface_stress_averaged_over_directions_N_per_m": 0.0, "outer_atoms_move_out_from_slab_middle_A": {"Se": -0.05}}, "structure": {"cell": {"a": 5.685}, "sites": [["Cd", "4a", 0, 0, 0], ["Se", "4b", 0.5, 0.5, 0.5]], "relaxed_in": "r²SCAN", "starting_structure": "a calculated one from the Materials Project", "slab": {"atoms": 20, "thickness_A": 16.4, "surface_cell": {"a": 4.02, "b": 6.96, "gamma": 90.0}}}, "ground_state": {"method": "r²SCAN", "program": "dft", "energy_above_hull_meV_per_atom": 104, "magnetic_order": "none"}, "notes_on_the_results": {"notes": ["Relaxed in a learned potential, the crystal itself gains a little by distorting, which may have lowered this surface energy by up to 0.02 J/m².", "The slab has a gap of 0.17 eV, at whose middle the Fermi level is taken.", "The remaining notes are on the crystal's structure and ground state.", "The crystal lies 104 meV per atom above another structure of this formula, a measured one (COD 9016056) in space group P6_3mc.", "The ground state's bands, in r²SCAN, touch or overlap only slightly, and that functional can close a real gap."]}, "run_times": {"this_property": ["The learned potential PET-OMat, first guess at the structure, which DFT may not use (2 atoms): 14 s on 4 vCPUs (AMD EPYC).", "The learned potential PET-OMat, screening and relaxations of candidate slabs, 3 runs (at most 112 atoms): from 30 s (1 face) to 2.4 min (7 faces) on 16 vCPUs (AMD EPYC), summing to 3.8 min.", "r²SCAN relaxation in a fixed cell, 3 runs (cell with vacuum): from 40 s (20 atoms, 54 k-points, 5 steps) to 1.9 min (36 atoms, 30 k-points, 7 steps) on 16 vCPUs (AMD EPYC), summing to 4.2 min.", "r²SCAN single point, 4 runs: from 31 s (4 atoms, 2,128 k-points) to 90 s (20 atoms, 98 k-points, cell with vacuum) on 16 vCPUs (AMD EPYC), summing to 3.9 min.", "r²SCAN single point, 2 runs (4 atoms): 70 s (2,254 k-points) and 74 s (2,240 k-points) on 4 vCPUs (AMD EPYC).", "r²SCAN single point with band energies, 3 runs (cell with vacuum): from 44 s (20 atoms, 112 k-points, bands at 26 k-points) to 1.8 min (20 atoms, 98 k-points, bands at 35 k-points) on 16 vCPUs (AMD EPYC), summing to 4.2 min.", "Together these used 4.5 vCPU-hours.", "These runs were for 3 cuts of its faces together."]}}